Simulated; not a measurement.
{"formula": "Dy2Re3Si5", "space_group": "P4/mnc", "property": "Bader charges", "method": {"name": "r²SCAN, with Bader's analysis of the density", "program": "our DFT code", "known_error": "In our tests on ten compounds of lanthanides with 4f in the core, our DFT code's charge on the lanthanide was 0.03 to 0.08 e higher than VASP's, and no other element's differed by more."}, "notes": ["Sites are numbered by element in the order of the structure's list, and are given only where an element's atoms differ by 0.05 e or more.", "A Bader charge is not an oxidation state: in a salt it's usually smaller, and in an alloy it also counts how the atoms share the space.", "Our own script averages the atoms' charges, and gives any maximum of the density on a bond between two like atoms of a non-metal or metalloid to those atoms.", "Electrons between the atoms, as in an electride, count as an atom's unless the density has a maximum there.", "The values leave out spin–orbit coupling.", "The remaining notes are on the crystal's structure and ground state.", "Dy is calculated as trivalent, with its 4f electrons held in the core, so their moment and levels are left out. Its PAW file is pslibrary's, regenerated with an added f projector that was set by agreement with VASP.", "The ground state's values with spin–orbit coupling are our DFT code's without it, plus the changes that VASP finds in r²SCAN, since our DFT code can't add it with our PAW files that hold 4f electrons in the core."], "structure": {"cell": {"a": 10.942, "c": 5.502}, "sites": [["Dy", "8h", 0.0781, 0.2376, 0], ["Re", "4d", 0, 0.5, 0.25], ["Re", "8h", 0.3527, 0.6243, 0], ["Si", "4e", 0, 0, 0.2465], ["Si", "8g", 0.1721, 0.6721, 0.25], ["Si", "8h", 0.1859, 0.4736, 0]], "relaxed_in": "r²SCAN", "starting_structure": "a calculated one from the Materials Project"}, "values": {"mean_charges_e": {"Dy": 1.58, "Re": -0.82, "Si": -0.14}, "charges_of_unlike_sites_e": {"Re1": -0.76, "Re2": -0.86, "Si1": -0.42, "Si2": -0.11, "Si3": -0.03}, "mean_basin_volumes_Å3": {"Dy": 15.6, "Re": 19.5, "Si": 15.0}}, "ground_state": {"method": "r²SCAN", "program": "our DFT code", "energy_above_hull_meV_per_atom": 0, "magnetic_order_without_4f_moments": "none"}, "run_times": {"this_property": ["Our DFT code, r²SCAN single point with Bader charges (40 atoms, 160 k-points): 99 s on 16 vCPUs (AMD EPYC)."]}}